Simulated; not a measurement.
{"formula": "SrIn2SnO6", "space_group": "R-3", "property": "elastic stiffness", "method": {"name": "r²SCAN, from the stresses under strains of about 1% with the atoms relaxed, at 0 K", "program": "dft", "known_error": "In our tests of r²SCAN on semiconductors and insulators without moments, the bulk modulus was typically 6% from the measured one (167 crystals), and the shear modulus 4%, mostly too high (57)."}, "notes": ["The constants are the independent ones, in Voigt's notation, with x along a and y in the plane of a and b.", "The first three moduli are a polycrystal's, as Hill's means of Reuss's and Voigt's bounds, and they give the sound speeds and the Debye temperature. The hydrostatic bulk modulus is a single crystal's, in the limit of zero pressure. The minimum conductivity is Cahill's estimate of what vibrations alone would carry in the same solid fully disordered, at high temperature, and isn't the crystal's.", "An elastically stable crystal can still have unstable vibrations.", "The values leave out spin–orbit coupling.", "The remaining notes are on the crystal's structure and ground state.", "The gap in r²SCAN is typically 20 to 30% too narrow, by our tests."], "structure": {"cell": {"a": 5.532, "c": 17.629}, "sites": [["Sr", "3a", 0, 0, 0], ["In", "6c", 0, 0, 0.1859], ["Sn", "3b", 0, 0, 0.5], ["O", "18f", 0.0019, 0.3608, 0.7713]], "relaxed_in": "r²SCAN", "starting_structure": "a calculated one from the Open Quantum Materials Database"}, "values": {"bulk_modulus_GPa": 96.7, "shear_modulus_GPa": 50.5, "young_modulus_GPa": 129, "poisson_ratio": 0.28, "elastically_stable": true, "elastic_constants_GPa": {"C11": 240, "C12": 90.1, "C13": 40.3, "C33": 120, "C44": 30.9, "C14": 1.1, "C15": 8.0}, "density_g_per_cm3": 5.67, "hydrostatic_bulk_modulus_GPa": 88.8, "bulk_modulus_bounds_GPa": [88.8, 105], "shear_modulus_bounds_GPa": [44.9, 56.0], "universal_anisotropy_index": 1.4, "bulk_over_shear_modulus": 1.92, "young_moduli_along_x_y_z_GPa": [197, 197, 110], "linear_compressibilities_along_x_y_z_per_TPa": [2.19, 2.19, 6.88], "longitudinal_sound_speed_km_per_s": 5.38, "transverse_sound_speed_km_per_s": 2.98, "mean_sound_speed_km_per_s": 3.32, "debye_temperature_K": 396, "minimum_lattice_thermal_conductivity_W_per_m_K": 1.0}, "ground_state": {"method": "r²SCAN", "program": "dft", "energy_above_hull_meV_per_atom": 68, "magnetic_order": "none"}, "run_times": {"this_property": ["r²SCAN relaxation in a fixed cell for the elastic constants, 5 runs (10 atoms, 128 k-points): from 7 s (2 steps) to 16 s (4 steps) on 16 vCPUs (AMD EPYC), summing to 66 s."]}}